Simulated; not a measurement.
{"formula": "CaY2As2", "space_group": "P4/mbm", "property": "Bader charges", "method": {"name": "r²SCAN, with Bader's analysis of the density", "program": "our DFT code", "known_error": "In our tests on over 100 crystals, our DFT code's and VASP's mean charges of an element differed by 0.01 e in the median, and by about 0.3 e at most, in perchlorates, where our DFT code's match a calculation with all the electrons."}, "notes": ["A Bader charge is not an oxidation state: in a salt it's usually smaller, and in an alloy it also counts how the atoms share the space.", "Our own script averages the atoms' charges, and gives any maximum of the density on a bond between two like atoms of a non-metal or metalloid to those atoms.", "Electrons between the atoms, as in an electride, count as an atom's unless the density has a maximum there."], "caution": "Some of these results are doubtful; see the notes after them.", "structure": {"cell": {"a": 7.847, "c": 3.98}, "sites": [["Ca", "2a", 0, 0, 0], ["Y", "4h", 0.1548, 0.6548, 0.5], ["As", "4g", 0.3488, 0.8488, 0]], "relaxed_in": "r²SCAN", "starting_structure": "a calculated one from the Alexandria database"}, "values": {"mean_charges_e": {"Ca": null, "Y": 1.56, "As": -1.97}, "mean_basin_volumes_Å3": {"Ca": 15.1, "Y": 18.2, "As": 33.1}, "electrons_outside_the_atoms_per_formula_unit": null}, "ground_state": {"method": "r²SCAN", "program": "our DFT code", "energy_above_hull_meV_per_atom": 113, "magnetic_order": "none"}, "notes_on_the_results": {"notes": ["The density has maxima away from the nuclei, whose 0.39 electrons per formula unit belong to no atom.", "Some are so faint that a small change of the density could remove them. Ca has +1.21 e with them and about +0.83 without, so its charge is not settled.", "The basins leave out 4% of the cell, where the density is under 0.001 electrons per bohr³ or belongs to no atom."]}, "run_times": {"this_property": ["Our DFT code, r²SCAN single point with Bader charges (10 atoms, 350 k-points): 35 s on 4 vCPUs (Intel Xeon)."]}}